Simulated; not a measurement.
{"material": "amorphous La₂O₃", "defect": "Sc in place of La", "method": "These results are calculated by density functional theory, in the hybrid HSE06 unless a key names another functional. The film is modelled by 6 periodic cells, with no surface, which were chosen from 9 for a low energy and a wide gap. First the learned potential PET-MAD-S 1.6 quenched them from the melt at about 400 K/ps, with springs to keep hot anions from pairing. r²SCAN then aged each by keeping whichever of over 100 local disturbances lowered it, and r²SCAN+rVV10 relaxed it to zero stress. Plain r²SCAN then relaxed its atoms once more. Each site is a random La atom of a cell. The film only relaxes about the defect, and isn't melted or annealed with it, so an impurity that was there during growth may be bonded otherwise. Our plane-wave PAW DFT code relaxed each charge at fixed volume and spin, first in r²SCAN (500 eV) from distorted starts and from the neighbouring charges' structures, and then in HSE06 (450 eV) from the best of those, at Γ. Spin–orbit coupling and zero-point motion are left out. Charged cells have Kumagai and Oba's correction, and vertical levels that of Gake et al., both in our own code, with the film's dielectric constants from perturbation theory in r²SCAN, at Γ in one to three of its cells.", "known_error": "In our tests, mostly on vacancies, H and main-group guests in oxides and nitrides, a site's thermodynamic level in HSE06 moved by 0.05 eV in VASP at the same structures (root mean square), by 0.2 in a cell four times as large, and by 0.2 with 60% more starts, which moved a mean of six sites by 0.1. Most hardly moved, and a few by 1 eV or more. Those starts moved HSE06's vertical levels by 0.4 eV, and formation energies in both HSE06 and r²SCAN by 0.2, apart from two sites in Si₃N₄. Where we compared them, HSE06's gaps of such cells lay from about 1.5 eV under measured ones (SiO₂ and AlN) to about 1 over (Nb₂O₅), so whether a level near an edge is in a real film's gap isn't settled.", "check_against_measurements": "In HSE06, eleven vertical levels in amorphous oxides were 0.9 eV from measured absorption, photoemission and detrapping energies (root mean square), which misses our bar of 0.6, though an absorption also has the attraction that these leave out. The error in a change was 1.2 eV, against 2.1 for predicting none. HSE06's thermodynamic levels in two silicate glasses failed against redox potentials in melts: under 80% of pairs were in order, and changes were worse than predicting none. A melt compensates each charge and these cells don't, and the errors follow the defect's charge, by about 1 eV for each unit.", "definitions": "A level is the Fermi level at which two relaxed charges are equal in energy, whatever barrier lies between them. A vertical level keeps the atoms of its first charge, and has no attraction between electron and hole. Each method's edges are its own highest filled and lowest empty levels of the same cell with nothing added. They can be tail states, and they and the film's own traps can lie on the miscoordinated atoms that a fast quench leaves. U is the level at which a charge gains an electron less that at which it loses one. It is given only at sites where every carrier is on or beside the defect, and the spin on the Sc changes in both steps with no bond between anions made or broken, so its mean needn't be the difference of the mean levels. A carrier counts as spread if under about half of it lies in a sphere of 15 atoms' volume. So small a cell can't hold a shallow, hydrogen-like state. A state with no unpaired electron is spin-restricted. Each method has its own state of each charge, which is the lowest that it found, except that one with a spread carrier has to be 0.7 eV lower to count, and one with a carrier trapped elsewhere 0.5 eV. Charges that weren't tried can be lower, as the film itself can trap further carriers. A bond is any contact within 0.45 Å of the covalent radii's sum that no third atom bridges at over 80°. Formation energies have the Fermi level at the method's own valence edge, and exchange atoms with hcp Sc and double hcp La. They leave out what the glass itself gained, where undoing the defect shows a gain. If the Sc held all the change, its formal valence would be the charge plus 3. An atom's spin or share is that in its Voronoi cell.", "charges_tried": ["+1", "0", "−1"], "site": "6 of 6", "place_angstrom": [8.22, 11.24, 5.18], "bonds_of_the_La_that_was_there_in_r2scan": "O at 2.37, O at 2.41, O at 2.46, O at 2.48, O at 2.57, O at 2.76 Å", "the_host_cells_atoms_by_number_of_bonds_in_r2scan": {"La": {"5": 3, "6": 23, "7": 14, "8": 2}, "O": {"3": 3, "4": 44, "5": 16}}, "structure_before_relaxing_made_from_the_r2scan_host": {"lattice_angstrom": [[11.763, 0.133, 0.508], [0.148, 12.619, -0.641], [0.507, -0.644, 12.442]], "positions_angstrom": {"La1": [4.9, 6.65, 0.11], "La2": [3.25, 6.05, 3.95], "La3": [11.26, 0.66, 9.32], "La4": [10.27, 8.8, 2.62], "La5": [2.39, 3.33, 6.77], "La6": [8.41, 4.09, 10.87], "La7": [2.24, -0.14, 11.68], "La8": [8.56, 5.63, 2.0], "La9": [11.44, 1.19, 5.77], "La10": [11.15, 10.33, 11.17], "La11": [7.39, 9.09, 0.15], "La12": [10.57, 4.49, 8.13], "La13": [5.77, 4.69, 7.75], "La14": [5.37, 11.52, 13.13], "La15": [9.02, 0.75, 11.76], "La16": [5.88, 3.0, 1.33], "La17": [10.83, 2.67, 1.48], "La18": [4.63, 0.29, 8.05], "La19": [3.09, 0.0, 4.68], "La20": [10.42, 10.08, 7.62], "La21": [5.29, 2.91, 4.64], "La22": [7.67, 7.21, 9.2], "La23": [2.41, 2.78, 2.23], "La24": [2.46, 9.59, 0.31], "La25": [1.73, 9.49, 4.25], "La26": [8.2, 12.56, 1.99], "La27": [4.46, 2.84, 10.71], "La28": [0.79, 7.15, 7.1], "La29": [11.17, 6.83, 11.3], "La30": [8.42, 7.64, 5.76], "La31": [1.03, 3.37, 10.28], "La32": [7.15, 10.84, 9.11], "La33": [8.69, 2.94, 4.54], "La34": [11.38, 5.59, 4.7], "La35": [5.13, 8.79, 6.54], "La36": [3.19, 6.36, 9.71], "La37": [1.31, 6.09, 0.81], "La38": [11.7, 11.97, 2.15], "La39": [7.97, 1.79, 7.76], "La40": [2.54, 10.24, 7.99], "La41": [5.28, 9.07, 2.79], "O42": [1.47, 4.91, 2.9], "O43": [10.33, 1.34, 3.71], "O44": [7.55, 0.8, 4.77], "O45": [3.27, 7.17, 1.8], "O46": [4.41, 1.22, 3.04], "O47": [1.11, 7.24, 4.57], "O48": [9.79, 9.48, 5.41], "O49": [9.73, 9.42, 0.28], "O50": [0.74, 4.85, 6.16], "O51": [6.69, 0.79, 0.65], "O52": [1.86, 7.25, 11.5], "O53": [3.02, 7.94, 7.86], "O54": [6.02, 2.31, 9.01], "O55": [9.95, 2.95, 6.5], "O56": [3.56, 10.74, 2.41], "O57": [0.97, 1.09, 1.41], "O58": [6.95, 3.37, 6.25], "O59": [11.13, 8.57, 9.47], "O60": [6.77, 7.31, 1.73], "O61": [8.06, 9.31, 7.71], "O62": [3.36, 11.28, 6.01], "O63": [6.32, 3.8, 12.03], "O64": [1.75, 2.03, 4.67], "O65": [10.68, 6.77, 1.2], "O66": [4.11, 1.57, 6.24], "O67": [8.5, 3.43, 0.53], "O68": [10.13, 4.22, 3.13], "O69": [8.18, 4.81, 8.68], "O70": [12.67, 11.51, 9.62], "O71": [6.72, 9.39, 4.86], "O72": [3.74, 2.07, 0.28], "O73": [3.93, 10.87, 11.56], "O74": [0.88, 9.51, 6.49], "O75": [3.46, 4.86, 11.63], "O76": [0.66, 9.4, 2.09], "O77": [10.22, 12.44, 6.68], "O78": [3.91, 8.33, 4.59], "O79": [7.13, 3.88, 3.13], "O80": [4.99, 10.53, 8.24], "O81": [4.28, 4.15, 2.76], "O82": [9.38, 6.87, 3.82], "O83": [7.45, 9.13, 10.51], "O84": [1.0, 11.84, 3.81], "O85": [10.2, 6.61, 6.96], "O86": [9.74, 0.25, 0.97], "O87": [6.65, 10.83, 1.75], "O88": [8.63, 6.46, 11.32], "O89": [9.62, 11.54, 9.63], "O90": [4.85, 8.98, 0.29], "O91": [0.86, 3.81, 0.19], "O92": [3.5, 4.12, 8.79], "O93": [6.42, 6.92, 7.04], "O94": [0.72, 11.12, -0.45], "O95": [9.54, 11.03, 2.99], "O96": [9.22, 2.01, 9.71], "O97": [11.63, 1.48, 11.48], "O98": [3.16, 1.04, 9.76], "O99": [0.98, 5.73, 9.03], "O100": [10.74, 4.51, 10.67], "O101": [6.94, -0.33, 7.74], "O102": [5.66, 6.17, 9.94], "O103": [4.16, 4.63, 5.79], "O104": [12.28, 2.61, 8.56], "Sc105": [8.22, 11.24, 5.18]}}, "gap_in_hse06_ev": 4.62, "gap_in_r2scan_ev": 3.64, "levels": [{"charges": "+1/0", "above_valence_edge_in_hse06_ev": 1.1, "below_conduction_edge_in_hse06_ev": 3.52, "above_valence_edge_in_r2scan_ev": 0.45, "notes_on_hse06": ["Here the spin changes on the atoms beside the Sc, and hardly on the Sc itself."]}, {"charges": "0/−1", "above_valence_edge_in_hse06_ev": 3.81, "below_conduction_edge_in_hse06_ev": 0.82, "above_valence_edge_in_r2scan_ev": 3.06, "notes_on_hse06": ["Here a carrier lies mainly on the film's atoms beyond the defect's first neighbours at charge −1, in a trap that the film has anyway or that the defect made."]}], "vertical_levels": [{"from_charge": "+1", "to_charge": "0", "above_valence_edge_in_hse06_ev": 2.74, "below_conduction_edge_in_hse06_ev": 1.89}, {"from_charge": "0", "to_charge": "+1", "above_valence_edge_in_hse06_ev": -0.14, "below_conduction_edge_in_hse06_ev": 4.77, "notes_on_hse06": ["Here it lies within the valence band."]}], "gained_by_the_glass_itself_in_hse06_ev": 0.94, "gained_by_the_glass_itself_in_r2scan_ev": 0.69, "states_in_hse06": [{"charge": "+1", "unpaired_electrons": 1, "carriers": "on or beside the defect", "lowest_of_the_charges_tried_at_fermi_levels": "below 1.10 eV", "formation_energy_in_r2scan_ev": -0.66, "correction_included_in_hse06_ev": -0.05, "bonds_of_the_added_Sc": "O at 2.02, O at 2.04, O at 2.05, O at 2.11, O at 2.24 Å", "atoms_with_most_spin": [{"atom": "O95", "spin": 0.73, "from_the_added_atom_angstrom": 2.2, "bonds": "Sc at 2.24, La at 2.62, La at 2.72, La at 2.88, La at 3.07 Å"}, {"atom": "O44", "spin": 0.2, "from_the_added_atom_angstrom": 2.0, "bonds": "Sc at 2.02, La at 2.40, La at 2.46 Å"}], "other_minima": [{"uncorrected_energy_over_this_in_hse06_ev": 0.07, "unpaired_electrons": 1, "carriers": "some trapped elsewhere in the film"}, {"uncorrected_energy_over_this_in_hse06_ev": 0.54, "unpaired_electrons": 1}, {"uncorrected_energy_over_this_in_hse06_ev": 1.18, "unpaired_electrons": 1}], "unpaired_electrons_tried_in_either_method": [1], "starts": {"HSE06": 5, "r²SCAN": 14}, "largest_force_ev_per_angstrom": 0.028, "relaxed_positions_of_atoms_that_moved_over_0.15_angstrom": {"La1": [5.4, 6.97, -0.06], "La2": [3.31, 5.63, 4.18], "La3": [11.28, 0.82, 9.64], "La4": [10.48, 8.95, 3.02], "La6": [8.27, 3.74, 10.73], "La7": [2.38, -0.02, 11.68], "La8": [8.94, 5.95, 1.6], "La9": [11.24, 1.04, 5.76], "La11": [7.84, 9.37, 0.55], "La12": [10.42, 4.42, 8.05], "La13": [5.97, 4.49, 7.61], "La14": [5.45, 11.31, 13.65], "La15": [8.15, -0.19, 11.26], "La17": [10.47, 2.66, 1.18], "La18": [4.81, -0.26, 8.28], "La19": [2.88, -0.15, 5.03], "La20": [10.2, 10.32, 7.38], "La21": [5.27, 2.42, 4.77], "La23": [2.45, 2.58, 2.39], "La25": [1.8, 9.38, 4.09], "La26": [8.32, 12.77, 1.9], "La28": [0.67, 7.06, 7.06], "La31": [0.94, 3.7, 10.33], "La32": [5.78, 9.93, 10.41], "La33": [8.74, 3.09, 4.48], "La34": [11.44, 5.59, 4.48], "La35": [4.86, 8.54, 6.61], "La37": [1.57, 6.22, 0.8], "La38": [11.78, 12.07, 2.03], "La39": [8.06, 1.37, 7.65], "La40": [2.16, 10.07, 7.94], "La41": [5.25, 8.85, 2.89], "O42": [1.66, 4.77, 2.69], "O43": [10.08, 1.31, 3.55], "O44": [6.78, -0.49, 6.82], "O45": [3.55, 7.49, 1.36], "O46": [4.02, 0.95, 3.3], "O47": [0.57, 7.47, 3.53], "O48": [9.24, 9.81, 5.02], "O49": [9.72, 10.83, 1.66], "O50": [1.49, 5.21, 5.7], "O51": [6.49, 0.69, 0.92], "O53": [2.83, 7.76, 7.74], "O54": [6.44, 2.64, 9.12], "O55": [9.82, 2.79, 6.53], "O56": [3.57, 10.55, 2.68], "O57": [0.82, 1.33, 1.34], "O58": [7.04, 3.04, 6.17], "O59": [11.43, 8.6, 9.69], "O61": [8.66, 8.68, 7.72], "O62": [3.29, 10.84, 6.06], "O63": [6.19, 4.01, 11.91], "O64": [1.58, 1.92, 4.95], "O65": [9.87, 8.03, 0.94], "O66": [3.99, 1.33, 6.51], "O67": [8.29, 3.81, 0.58], "O68": [10.06, 4.29, 2.98], "O69": [8.15, 5.05, 8.69], "O70": [12.83, 11.66, 9.81], "O71": [6.49, 9.18, 5.0], "O72": [3.65, 2.3, 0.38], "O73": [4.15, 10.88, 11.75], "O74": [0.59, 9.32, 6.29], "O75": [2.98, 4.57, 11.4], "O76": [0.83, 9.67, 1.9], "O77": [10.47, 12.66, 6.93], "O78": [3.77, 7.94, 4.57], "O79": [7.08, 2.31, 3.2], "O80": [4.5, 10.08, 8.44], "O81": [4.5, 3.88, 2.97], "O83": [8.15, 10.0, 11.14], "O84": [0.84, 11.7, 3.84], "O85": [10.37, 6.22, 6.57], "O86": [9.55, 0.56, 0.57], "O87": [6.83, 10.97, 2.71], "O88": [8.25, 6.69, 11.46], "O89": [10.07, 11.48, 9.43], "O90": [5.43, 9.58, 0.41], "O91": [-0.43, 5.36, -0.11], "O92": [3.83, 4.26, 8.71], "O94": [0.85, 11.24, -0.48], "O95": [8.46, 12.94, 4.51], "O96": [9.11, 1.71, 9.86], "O97": [12.24, 1.77, 11.65], "O98": [3.47, 0.92, 9.78], "O100": [10.46, 4.69, 10.37], "O101": [6.34, -0.69, 10.02], "O102": [5.48, 7.36, 10.19], "O103": [4.33, 4.31, 5.79], "O104": [12.22, 2.82, 8.62], "Sc105": [7.55, 10.9, 4.7]}}, {"charge": "0", "unpaired_electrons": 0, "lowest_of_the_charges_tried_at_fermi_levels": "above 1.10 eV and below 3.81 eV", "formation_energy_in_r2scan_ev": -0.22, "bonds_of_the_added_Sc": "O at 2.02, O at 2.07, O at 2.08, O at 2.18, O at 2.19 Å", "other_minima": [{"uncorrected_energy_over_this_in_hse06_ev": 0.53, "unpaired_electrons": 0}], "unpaired_electrons_tried_in_either_method": [0], "starts": {"HSE06": 5, "r²SCAN": 17}, "largest_force_ev_per_angstrom": 0.04, "relaxed_positions_of_atoms_that_moved_over_0.15_angstrom": {"La1": [5.41, 6.97, -0.03], "La2": [3.3, 5.61, 4.18], "La3": [11.26, 0.8, 9.61], "La4": [10.48, 8.96, 3.04], "La5": [2.41, 3.17, 6.85], "La6": [8.25, 3.68, 10.7], "La7": [2.38, -0.05, 11.65], "La8": [8.96, 5.95, 1.58], "La9": [11.1, 0.9, 5.66], "La11": [7.86, 9.37, 0.55], "La12": [10.39, 4.37, 8.04], "La13": [5.96, 4.45, 7.6], "La14": [5.47, 11.32, 13.68], "La15": [8.14, -0.2, 11.29], "La17": [10.44, 2.61, 1.19], "La18": [4.79, -0.29, 8.34], "La19": [2.83, -0.16, 5.05], "La20": [10.19, 10.26, 7.41], "La21": [5.26, 2.41, 4.75], "La23": [2.46, 2.57, 2.34], "La25": [1.81, 9.34, 4.08], "La26": [8.35, 12.76, 2.01], "La28": [0.67, 7.01, 7.05], "La31": [0.92, 3.67, 10.34], "La32": [5.77, 9.91, 10.45], "La33": [8.76, 3.05, 4.47], "La34": [11.42, 5.57, 4.47], "La35": [4.87, 8.55, 6.6], "La37": [1.55, 6.23, 0.81], "La38": [11.8, 12.05, 1.97], "La39": [8.04, 1.24, 7.55], "La40": [2.13, 10.01, 7.94], "La41": [5.3, 8.89, 2.94], "O42": [1.65, 4.75, 2.67], "O43": [10.18, 1.4, 3.37], "O44": [6.76, -0.67, 7.11], "O45": [3.54, 7.47, 1.35], "O46": [3.97, 0.95, 3.32], "O47": [0.59, 7.43, 3.52], "O48": [9.25, 9.81, 5.07], "O49": [9.73, 10.81, 1.69], "O50": [1.48, 5.17, 5.69], "O51": [6.5, 0.68, 0.97], "O53": [2.83, 7.72, 7.72], "O54": [6.41, 2.62, 9.11], "O55": [9.84, 2.74, 6.52], "O56": [3.56, 10.53, 2.69], "O57": [0.88, 1.29, 1.28], "O58": [7.04, 3.01, 6.15], "O59": [11.44, 8.61, 9.65], "O61": [8.65, 8.63, 7.73], "O62": [3.26, 10.79, 6.07], "O63": [6.2, 4.01, 11.91], "O64": [1.49, 1.83, 5.02], "O65": [9.88, 8.04, 0.94], "O66": [3.99, 1.29, 6.5], "O67": [8.28, 3.79, 0.56], "O68": [10.03, 4.31, 2.97], "O69": [8.13, 5.03, 8.69], "O70": [12.82, 11.65, 9.78], "O71": [6.5, 9.16, 5.01], "O72": [3.67, 2.29, 0.37], "O73": [4.14, 10.87, 11.79], "O74": [0.58, 9.27, 6.27], "O75": [2.95, 4.55, 11.41], "O76": [0.84, 9.63, 1.88], "O77": [10.45, 12.59, 6.92], "O78": [3.79, 7.91, 4.56], "O79": [7.07, 2.34, 3.21], "O80": [4.47, 10.06, 8.48], "O81": [4.49, 3.87, 2.96], "O83": [8.15, 9.99, 11.14], "O84": [0.82, 11.62, 3.81], "O85": [10.37, 6.18, 6.56], "O86": [9.56, 0.51, 0.55], "O87": [6.8, 11.01, 2.78], "O88": [8.27, 6.73, 11.47], "O89": [10.04, 11.46, 9.43], "O90": [5.44, 9.58, 0.43], "O91": [-0.46, 5.38, -0.11], "O92": [3.82, 4.25, 8.71], "O94": [0.85, 11.2, -0.52], "O95": [8.53, 12.88, 4.47], "O96": [9.09, 1.67, 9.83], "O97": [12.21, 1.75, 11.64], "O98": [3.41, 0.96, 9.78], "O100": [10.43, 4.67, 10.37], "O101": [6.22, -0.66, 10.2], "O102": [5.46, 7.32, 10.22], "O103": [4.31, 4.27, 5.78], "O104": [12.21, 2.83, 8.66], "Sc105": [7.61, 11.04, 4.8]}}, {"charge": "−1", "unpaired_electrons": 1, "carriers": "some trapped elsewhere in the film", "lowest_of_the_charges_tried_at_fermi_levels": "above 3.81 eV", "formation_energy_in_r2scan_ev": 2.84, "correction_included_in_hse06_ev": 0.11, "bonds_of_the_added_Sc": "O at 1.95, O at 1.98, O at 2.02, O at 2.04 Å", "atoms_with_most_spin": [{"atom": "La33", "spin": 0.23, "from_the_added_atom_angstrom": 5.3, "bonds": "O at 2.29, O at 2.31, O at 2.33, O at 2.41, O at 2.48 Å"}, {"atom": "La8", "spin": 0.13, "from_the_added_atom_angstrom": 5.7, "bonds": "O at 2.27, O at 2.33, O at 2.37, O at 2.41, O at 3.03, O at 3.17 Å"}], "other_minima": [{"uncorrected_energy_over_this_in_hse06_ev": 0.41, "unpaired_electrons": 1}], "unpaired_electrons_tried_in_either_method": [1], "starts": {"HSE06": 3, "r²SCAN": 14}, "largest_force_ev_per_angstrom": 0.022, "relaxed_positions_of_atoms_that_moved_over_0.15_angstrom": {"La1": [5.26, 6.82, -0.03], "La2": [3.38, 5.66, 4.04], "La3": [11.4, 0.84, 9.44], "La4": [10.47, 8.85, 3.02], "La6": [8.24, 4.0, 10.76], "La7": [2.34, 0.0, 11.7], "La8": [8.72, 5.96, 1.78], "La9": [11.28, 1.32, 5.68], "La10": [11.27, 10.43, 10.98], "La11": [7.87, 9.17, 0.35], "La12": [10.41, 4.52, 8.05], "La13": [6.04, 4.64, 7.67], "La14": [5.45, 11.14, 13.8], "La15": [8.54, 0.43, 11.38], "La16": [5.79, 2.84, 1.3], "La17": [10.56, 2.79, 1.1], "La18": [4.74, -0.23, 8.03], "La19": [2.79, -0.16, 5.01], "La20": [10.17, 10.47, 7.2], "La21": [5.26, 2.42, 4.84], "La22": [7.71, 7.46, 9.44], "La23": [2.41, 2.52, 2.45], "La25": [1.75, 9.36, 4.09], "La26": [8.33, 12.67, 1.78], "La27": [4.57, 2.82, 10.61], "La28": [0.81, 7.14, 6.94], "La29": [11.38, 6.93, 11.19], "La31": [0.92, 3.72, 10.28], "La32": [5.88, 10.87, 10.33], "La33": [8.59, 3.16, 4.43], "La34": [11.4, 5.45, 4.55], "La35": [4.9, 8.56, 6.65], "La37": [1.53, 6.1, 0.84], "La38": [11.67, 12.03, 2.0], "La39": [7.86, 1.27, 7.98], "La40": [2.2, 10.0, 8.06], "La41": [5.18, 8.67, 2.92], "O42": [1.6, 4.69, 2.71], "O43": [9.87, 1.14, 3.75], "O44": [6.77, -0.49, 6.6], "O45": [3.6, 6.97, 1.79], "O46": [4.03, 0.88, 3.33], "O47": [0.54, 7.46, 3.58], "O48": [9.23, 9.86, 4.99], "O49": [9.36, 9.16, -1.39], "O50": [1.58, 5.28, 5.61], "O51": [6.49, 0.33, 0.64], "O52": [2.04, 7.21, 11.56], "O53": [3.02, 7.69, 7.73], "O54": [6.52, 2.94, 9.28], "O55": [10.36, 3.49, 5.88], "O56": [3.5, 10.54, 2.83], "O57": [0.71, 1.34, 1.35], "O58": [7.13, 2.89, 6.33], "O59": [12.29, 8.76, 9.6], "O60": [6.88, 7.47, 1.8], "O61": [8.82, 8.77, 7.73], "O62": [3.36, 10.97, 6.14], "O63": [6.18, 3.88, 12.14], "O64": [1.67, 2.01, 4.82], "O65": [9.92, 7.74, 1.05], "O66": [3.93, 1.36, 6.52], "O67": [8.23, 3.15, 0.28], "O68": [9.93, 4.22, 2.91], "O69": [8.27, 5.17, 8.62], "O70": [12.94, 11.77, 9.7], "O71": [6.5, 9.04, 4.98], "O72": [3.64, 2.25, 0.39], "O73": [4.11, 11.0, 11.86], "O74": [0.59, 9.5, 6.25], "O75": [2.98, 4.51, 11.41], "O76": [0.81, 9.68, 1.89], "O77": [10.25, 12.9, 6.76], "O78": [3.66, 7.97, 4.67], "O79": [6.99, 1.95, 3.23], "O80": [4.69, 10.17, 8.48], "O81": [4.43, 3.72, 2.99], "O83": [7.24, 9.24, 10.84], "O84": [0.76, 11.85, 3.79], "O85": [10.51, 6.38, 6.64], "O86": [9.64, 0.46, 0.59], "O87": [6.83, 10.97, 2.74], "O88": [8.02, 6.3, 11.61], "O89": [10.06, 11.63, 9.4], "O90": [4.98, 9.38, 0.67], "O91": [-0.31, 4.9, -0.03], "O92": [3.76, 4.13, 8.69], "O93": [6.48, 6.98, 7.19], "O94": [0.87, 11.24, -0.51], "O95": [9.66, 10.69, 1.64], "O97": [12.25, 1.74, 11.5], "O98": [3.76, 0.71, 9.91], "O99": [0.97, 5.65, 8.71], "O100": [10.52, 4.84, 10.44], "O101": [6.81, -0.06, 9.69], "O102": [5.48, 6.48, 10.08], "O103": [4.42, 4.36, 5.81], "O104": [12.22, 2.79, 8.46], "Sc105": [7.43, 10.72, 4.67]}}]}